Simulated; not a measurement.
{"formula": "CoPdO2", "space_group": "R-3m", "property": "a first look at the mean thermal expansion and, from orthorhombic up, each axis's", "method": {"name": "quasi-harmonic phonons in a learned potential, starting from the crystal as relaxed in r²SCAN+U (U = 2.3 eV on Co)", "program": "the learned potential PET-OMat", "settings": {"potential": "PET-OMat"}, "run_in": "PET-OMat", "by_quantity": ["bulk modulus: PET-OMat, Reuss's bound at 300 K, on a structure that the potential relaxed and DFT didn't", "Grüneisen parameter: PET-OMat, quasi-harmonic to first order, on a structure that the potential relaxed and DFT didn't, at 300 K", "heat capacity: PET-OMat, quasi-harmonic to first order, at constant pressure, on a structure that the potential relaxed and DFT didn't, at 300 K", "linear thermal expansion: PET-OMat, quasi-harmonic to first order, on a structure that the potential relaxed and DFT didn't, at 300 K; a mean over directions", "mean linear thermal expansion: PET-OMat, quasi-harmonic to first order, on a structure that the potential relaxed and DFT didn't; a mean over directions"], "in_general": "The potential, not DFT, relaxes the crystal, whose phonons are calculated with it pulled and pushed. Grüneisen's relation gives the expansion, at the volume of 0 K. A potential's phonons can change erratically with strain. Which axis expands most is often wrong. The potential gives the forces and stresses. Our own scripts relax the crystal and take its compliance and force constants by finite differences, phonopy interpolates those, and the scripts sum over the modes.", "caveats": ["This first-order formula was chosen here over the full quasi-harmonic one because it matched measured expansions better, and this crystal may have been among those compared."]}, "caution": "Some of these results are doubtful; see the notes after them.", "structure": {"cell": {"a": 2.829, "c": 17.764}, "sites": [["Co", "3a", 0, 0, 0], ["Pd", "3b", 0, 0, 0.5], ["O", "6c", 0, 0, 0.3877]], "relaxed_in": "r²SCAN+U (U = 2.3 eV on Co)", "starting_structure": "a calculated one from the Materials Project"}, "values": {"mean_linear_thermal_expansion_at_300_K_by_a_learned_potential_in_10⁻⁶/K": 8.6, "mean_linear_thermal_expansion_from_300_to_1000_K_by_a_learned_potential_in_10⁻⁶/K": 10.5, "mean_Grüneisen_parameter_at_300_K_by_a_learned_potential": 1.47, "thermal_pressure_coefficient_at_300_K_by_a_learned_potential_in_MPa/K": 4.22, "Reuss_bulk_modulus_at_300_K_by_a_learned_potential_in_GPa": "161.9 (and 169.9 at 0 K without vibrations)", "heat_capacity_at_constant_pressure_at_300_K_by_a_learned_potential_in_J/(K·mol_of_atoms)": 18.5, "thermal_expansion_along_a_at_300_K_by_a_learned_potential_in_10⁻⁶/K": 11.3, "thermal_expansion_along_b_at_300_K_by_a_learned_potential_in_10⁻⁶/K": 11.3, "thermal_expansion_along_c_at_300_K_by_a_learned_potential_in_10⁻⁶/K": 3.1}, "notes_on_the_results": {"notes": ["Thermal expansion, quasi-harmonic to first order, in the learned potential PET-OMat, which learned PBE. The potential itself relaxed the crystal, to 10.51 Å³ per atom, and every value here is for that structure, which DFT didn't relax. The phonons are on a dense mesh, with the crystal pulled and pushed a little. The axes are those of its cell in R-3m, with a = 2.85 and c = 17.89 Å. The values along them are very unsure: the length of our pulls alone can part two equivalent directions by 10 × 10⁻⁶/K, as it did when hcp Zr was treated as orthorhombic. It leaves out electrons, spins, defects, melting and other changes of phase, and any anharmonicity beyond the modes' shift with strain. PET-OMat learned the oxides and fluorides of Co with a Hubbard U.", "At 300 K the mean linear coefficient is 8.6 × 10⁻⁶/K: 11.3 across c and 3.1 along c. The mean coefficient is 3.5 at 100 K, 6.6 at 200 K, 9.6 at 400 K, 10.2 at 500 K, 10.8 at 700 K, 11.2 at 1000 K and 11.3 at 1300 K, and averages 10.5 from 300 to 1000 K. The modes and the stiffness are kept as at 0 K, so a real crystal's coefficient usually rises further when hot.", "At 300 K the coefficient is the mean Grüneisen parameter, 1.47, times the heat capacity, 2.87 J/(K cm³), over three times the bulk modulus, 164.4 GPa by Reuss's bound, all at the volume that zero-point motion gives at 0 K. The first two multiply to the thermal pressure coefficient, by which the pressure rises at fixed volume: 4.22 MPa/K.", "The lower half of the modes, at 210 cm⁻¹ on average and with 49% of their kinetic energy on Pd, have a Grüneisen parameter of 1.49, and add 5.4 × 10⁻⁶/K to the mean coefficient. For the upper half (567 cm⁻¹, 89% on O) those are 1.45 and 3.2.", "If the cell were held, the thermal pressure would grow by 4.27 across c and 3.93 along c, in MPa/K. The compliances that turn that into strain, at the volume of 0 K, are S₁₁ + S₁₂ = 3.26, S₁₃ = −0.66 and S₃₃ = 2.23 per TPa.", "Zero-point motion changes the static crystal's volume by +0.93%, and warming to 300 K by a further +0.43%. That takes the bulk modulus from the static crystal's 169.9 GPa to 161.9. The heat capacity at 300 K is 18.3 J/(K·mol of atoms) at constant volume, and 18.5 at constant pressure."], "on_the_method": {"caveats": ["The phonons are on a dense mesh, with the crystal pulled and pushed a little. The axes are those of its cell in R-3m, with a = 2.85 and c = 17.89 Å. The values along them are very unsure: the length of our pulls alone can part two equivalent directions by 10 × 10⁻⁶/K, as it did when hcp Zr was treated as orthorhombic. It leaves out electrons, spins, defects, melting and other changes of phase, and any anharmonicity beyond the modes' shift with strain."]}}, "run_times": {"this_calculation": ["The learned potential PET-OMat, relaxation (4 atoms): 11 s on 4 vCPUs (AMD EPYC).", "The learned potential PET-OMat, relaxation, and quasi-harmonic phonons in supercells (4-atom unit cell): 53 s on 4 vCPUs (AMD EPYC).", "Together these used 4.3 vCPU-minutes."]}}